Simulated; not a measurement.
{"formula": "Rb2CoI4", "space_group": "P2_1/m", "property": "magnetic ordering temperature, exchange couplings and magnons", "method": {"name": "r²SCAN+U+rVV10 (U = 2.3 eV on Co) fit to collinear orders' energies, with a classical Monte Carlo", "program": "The DFT code and UppASD 6.0.2", "known_error": "On oxides and fluorides with a U it was mostly too low, and came within a quarter of the measured ordering temperature for 7 of 9 in our first test but only 1 of 11 in a second, where it gave 0.1 to 2 times the measured one, and it was far too high for a ferromagnetic iodide."}, "notes": ["These values belong to the calculated collinear order, which may well not be the real one, and another order would have others.", "The couplings are from the energies of collinear orders, with the relaxed crystal held. 14 runs were made, in cells of up to 28 atoms. The k-meshes have 8 to 27 points.", "The Curie–Weiss temperature is much rougher than an ordering temperature, and can have the wrong sign where couplings compete.", "A coupling's neighbours are the number of such pairs that an atom of its first site has, on average.", "With the same couplings, quantum spins S would have mean-field and Curie–Weiss temperatures (S + 1)/S times as large as these classical ones.", "With a U the couplings and magnons may still be too strong. Classical spins order too low, which can hide that in the temperature.", "The values leave out spin–orbit coupling.", "The remaining notes are on the crystal's structure and ground state.", "In our tests on five chlorides and bromides, the gap in r²SCAN with a U was up to 1.5 eV too narrow.", "With spin–orbit coupling a gap in r²SCAN+U+rVV10 is usually too narrow, so it needn't be nearer the real one than the gap without.", "r²SCAN+U+rVV10 can choose the wrong magnetic order, or give one to a crystal that really has none."], "caution": "Some of these results are doubtful; see the notes after them.", "values": {"neel_temperature_K": null, "mean_field_temperature_K": null, "curie_weiss_temperature_K": -13, "model_keeps_the_order": null, "magnon_bandwidth_meV": null, "mean_spins_with_what_they_induce_μB": {"Co": 3.0}, "chief_couplings": [{"pair": "Co–Co", "distance_Å": 6.91, "neighbours": 2, "spins": "half opposed", "J_meV": -0.2}, {"pair": "Co–Co", "distance_Å": 7.33, "neighbours": 2, "spins": "half opposed", "J_meV": -0.41}, {"pair": "Co–Co", "distance_Å": 7.58, "neighbours": 2, "spins": "opposed", "J_meV": -0.1}, {"pair": "Co–Co", "distance_Å": 8.03, "neighbours": 2, "spins": "opposed", "J_meV": -1.0}]}, "structure": {"cell": {"a": 7.582, "b": 8.03, "c": 10.288, "beta": 109.76}, "sites": [["Rb", "2e", 0.1972, 0.25, 0.0377], ["Rb", "2e", 0.2972, 0.25, 0.5866], ["Co", "2e", 0.8014, 0.25, 0.2146], ["I", "2e", 0.5804, 0.25, 0.3607], ["I", "2e", 0.631, 0.25, 0.9459], ["I", "4f", 0.0242, 0.5056, 0.2792]], "relaxed_in": "r²SCAN+U+rVV10 (U = 2.3 eV on Co)", "starting_structure": "a measured one from the Crystallography Open Database"}, "ground_state": {"method": "r²SCAN+U+rVV10", "program": "dft", "energy_above_hull_meV_per_atom": 0, "magnetic_order": "antiferromagnetic"}, "notes_on_the_results": {"notes": ["They are fitted to E = −Σ J e·e over pairs of unit vectors, so a positive J favours parallel spins. There are 5 couplings, out to 8.0 Å, which take in those of longer bonds. Of the couplings, 1 is too small to tell from none, and taken as none. The fit misses the energies by 0.03 meV per spin, where those energies span 2.8 meV per spin. So large a misfit could hide weak couplings that matter, so the results are rough.", "All of one atom's couplings add up to: Co +2.21 meV. In such a sum each counts as positive where it favours this order. In the model, parallel spins lie 2.8 meV per spin above this order, with the structure held.", "Cooled in UppASD, the model ends in a spiral or canted state, 0.04 meV per spin below this order. That gain is 4.0% of the cooled state's energy. In that state the Co–Co pairs at 7.33 Å that are parallel in this order have a mean cosine of −0.14, and the Co–Co pairs at 7.33 Å that are opposed in this order have a mean cosine of −0.14. The gain is under twice what the fit misses its own energies by, so it doesn't show which state is really lower.", "In a classical Monte Carlo (UppASD) the cooled state orders at 3.2 K, against 8.6 K in mean field. Since that state isn't the collinear order that was calculated, neither of its temperatures is given as a value.", "The remaining notes are on the crystal's structure and ground state.", "The ground state's band edges weren't searched for again with spin–orbit coupling, so its gap with that may be too wide."]}, "run_times": {"this_property": ["r²SCAN+U+rVV10 single point, 14 runs (spin-polarised): from 14 s (28 atoms, 8 k-points) to 33 s (28 atoms, 12 k-points) on 16 vCPUs (AMD EPYC), summing to 5.5 min.", "UppASD, classical Heisenberg Monte Carlo temperature scan with the model's ground state (4 spins and 16 couplings per cell, supercells of some thousands of spins): 68 s on 16 vCPUs (Intel Xeon).", "Together these used 1.8 vCPU-hours."]}}